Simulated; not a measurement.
{"formula": "Zr3NiIr2Zn2In", "space_group": "Amm2", "property": "electric field gradients and quadrupole couplings", "method": {"name": "r²SCAN", "program": "our DFT code", "known_error": "These runs use's own PAW data, which differ from the ground state's."}, "notes": ["The gradients are for atoms at rest. Vzz is the tensor's principal value of largest size. A coupling is the size of eQVzz/h, for the isotope's tabulated quadrupole moment Q (Stone, IAEA, INDC(NDS)-0833, 2021). A site's number counts its element's sites in the structure's order.", "Spin–orbit coupling is left out, which can move the gradients at and beside Ir and In. In our tests it moved some heavy elements' by next to nothing, and Bi's in Bi₂Se₃ by over half."], "caution": "Some of these results are doubtful; see the notes after them.", "structure": {"cell": {"a": 3.34, "b": 12.699, "c": 7.295}, "sites": [["Zr", "2a", 0, 0, 0], ["Zr", "4d", 0, 0.2081, 0.4104], ["Ni", "2a", 0, 0, 0.6339], ["Ir", "4e", 0.5, 0.1668, 0.1076], ["Zn", "4e", 0.5, 0.13, 0.7356], ["In", "2b", 0.5, 0, 0.3652]], "relaxed_in": "r²SCAN", "starting_structure": "a calculated one from the Open Quantum Materials Database"}, "values": {"sites": {"Zr1": {"Vzz_1e21_V_per_m2": 4.26, "asymmetry": 0.88, "isotope": "91Zr", "quadrupole_coupling_size_MHz": 18.1, "highest_NQR_line_MHz": 4.89}, "Zr2": {"Vzz_1e21_V_per_m2": 7.11, "asymmetry": 0.19, "isotope": "91Zr", "quadrupole_coupling_size_MHz": 30.3, "highest_NQR_line_MHz": 9.02}, "Ni": {"Vzz_1e21_V_per_m2": -2.65, "asymmetry": 0.85, "isotope": "61Ni", "quadrupole_coupling_size_MHz": 10.4, "highest_NQR_line_MHz": 5.79}, "Ir": {"Vzz_1e21_V_per_m2": 32.2, "asymmetry": 0.19, "Vzz_axis": "along a", "isotope": "191Ir", "quadrupole_coupling_size_MHz": 636, "highest_NQR_line_MHz": 320}, "Zn": {"Vzz_1e21_V_per_m2": -1.57, "asymmetry": 0.77, "isotope": "67Zn", "quadrupole_coupling_size_MHz": 4.64, "highest_NQR_line_MHz": 1.28}, "In": {"Vzz_1e21_V_per_m2": 5.86, "asymmetry": 0.45, "isotope": "115In", "quadrupole_coupling_size_MHz": 109, "highest_NQR_line_MHz": 17.9}}}, "ground_state": {"method": "r²SCAN", "program": "our DFT code", "energy_above_hull_meV_per_atom": 41, "magnetic_order": "none"}, "notes_on_the_results": {"notes": ["By Löwdin's projections in our DFT code, Ir's d orbitals hold 8.09 electrons, and dxy + dx²−y² − (dxz + dyz)/2 − dz² is +0.06, with z along the axis of Vzz. These counts move charge from anions to cations, so they compare only between sites with like neighbours, and to about 0.03 electron. A positive imbalance makes Vzz more positive, but uneven p orbitals, which aren't counted, often outweigh it.", "The gradient at Ir is less sure than the known error says.", "The gradient at Ni is less sure than the known error says. In our repeats of gradients over 0.3 × 10²¹ V/m² that passed our other checks, our DFT code's and VASP's sizes differed by over a quarter at 17 of 48 sites of Ni, against 4% of the sites of most other elements.", "At Zr1, Zr2, Ni, Zn and In, a coarser mesh of k-points may change the gradient by up to a quarter, or by 0.04 × 10²¹ V/m² where it is small.", "Where the asymmetry is near 1, Vzz's sign and axis say little."]}, "run_times": {"this_property": ["Our DFT code, r²SCAN single point with electric field gradients (9 atoms, 2,688 k-points): 3.1 min on 4 vCPUs (Intel Xeon).", "Our DFT code, r²SCAN single point with electric field gradients on a coarser k-mesh as a check (9 atoms, 1,200 k-points): 60 s on 4 vCPUs (Intel Xeon).", "Our DFT code, r²SCAN single point (9 atoms, 600 k-points): 78 s on 4 vCPUs (AMD EPYC).", "Together these used 21 vCPU-minutes."]}}